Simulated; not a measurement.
{"formula": "TiPd2Zn2In", "space_group": "P-3m1", "property": "magnetic moments under pressure", "method": {"name": "r²SCAN, from cells of slightly less and more volume with the shape and atoms relaxed, at 0 K", "program": "dft", "known_error": "In our tests of r²SCAN on three strongly magnetic metals, the net moment's fall with pressure was within 12% of the measured one in two of them, but three times too small in YFe₂, and in 29 crystals whose d ln m/d ln V was 1 or more, another meta-GGA found no magnetic order in half, and typically differed by a factor of two in the rest."}, "caution": "Some of these results are doubtful; see the notes after them.", "structure": {"cell": {"a": 4.394, "c": 5.685}, "sites": [["Ti", "1a", 0, 0, 0], ["Pd", "2d", "1/3", "2/3", 0.2614], ["Zn", "2d", "1/3", "2/3", 0.7936], ["In", "1b", 0, 0, 0.5]], "relaxed_in": "r²SCAN", "starting_structure": "a calculated one from the Alexandria database"}, "values": {"log_moment_slope_with_log_volume": null, "hydrostatic_bulk_modulus_GPa": null}, "ground_state": {"method": "r²SCAN", "program": "dft", "energy_above_hull_meV_per_atom": 79, "magnetic_order": "antiferromagnetic", "kind_of_order_is_decided_in_this_method": false}, "notes_on_the_results": {"notes": ["Under pressure the cell has a strain that costs next to nothing, so no slope is given.", "Its elastic constants didn't settle whether the structure is mechanically stable, and these results are for it with its symmetry kept.", "The remaining notes are on the crystal's structure and ground state.", "The magnetic order is undecided, since the lowest states are too close to rank with confidence. Only some starts reach its moments, and DFT often gives such a metal moments that the real one lacks, so this one's may not be real."]}, "run_times": {"this_property": ["r²SCAN relaxation in a fixed cell, 5 runs (12 atoms, 480 k-points, spin-polarised): from 34 s to 3.0 min (both of those: 4 steps) on 16 vCPUs, summing to 8.3 min."]}}